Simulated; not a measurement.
{"material": "amorphous SiO₂/largely crystalline HfO₂ with an oxide layer of 75% Ag and 25% C", "family": "dipole layers between amorphous silica and largely crystalline hafnia", "design": {"dopant": "C", "codopant": "Ag", "share": 75}, "added_cations_1e14_per_cm2": {"Ag": 5.44, "C": 1.81}, "method": "Learned potentials made this structure. NEP89 quenched the two films, and PET-MAD relaxed them, and then, with every mass set to 25 u, melted the middle of the stack at 5000 K, held it at 3200 K for 4.5 ps, cooled it to 1400 K in 9 ps and then to 100 K, and relaxed it. r²SCAN at 500 eV (PAW, Γ point, dipole correction) then relaxed it for up to 12 steps, towards 0.12 eV/Å. Atoms tagged 0 stayed where the potentials put them, and those tagged 2 moved as one body. The undoped stacks' and crystalline oxides' values were calculated beforehand in the DFT code, with the same PAW files. A threshold shift is the vacuum step of a blank, which is the same stack with a layer of HfO₂, less this stack's. In trials with C alone, no chain of bonds joined the silica to the hafnia in 12 of 16 cells. The shift of such a cell is that of two separate faces with the oxide between them, and not of a bonded gate stack. About half of the carbon was free CO₂.", "check_against_measurements": "This method missed its check: for six elements, differences between mean shifts were 0.32 V off, where 0.25 was allowed and predicting no change gives 0.44. That supports a large change's direction, and not its size. The other quantities are unchecked. No measured shift was compared for Ag. No measured shift was compared for C.", "limits": "There is no silicon channel, gate metal or fixed charge, and the layer was put at the interface by hand. The potentials have no explicit long-range electrostatics. PET-MAD's energies favour large dipoles more than r²SCAN's do, so it probably exaggerates differences between layers. The slab's free faces can set its gap. The melt's height is fixed by an assumed volume for each oxide, which the added thickness mostly repeats.", "note": "This is one small glass. Its step scatters from glass to glass by 0.6 to 1.2 V, depending on the layer, so only the mean of many is a prediction. A state's shares are as the DFT code divides it among the atoms, and another division would give other shares.", "zero_of_the_shifts": "The blank only adds HfO₂ to HfO₂, which should shift nothing, yet its vacuum step lies 0.26 ± 0.05 V from that of the stack with no layer, for an unknown cause. So the zero of these shifts is unsure by about that much, and those from the blank were mostly more negative than the measured ones.", "threshold_shift_of_all_cells_V": {"mean": -0.906, "standard_error": 0.093, "cells": 125, "mean_from_the_stack_with_no_layer": -0.631}, "r2SCAN": {"vacuum_step_hafnia_less_silica_eV": -1.772, "slab_gap_eV": 2.353, "highest_filled_state_shares": {"O": 0.46, "Si": 0.0, "Hf": 0.01, "C": 0.01, "Ag": 0.51}, "lowest_empty_state_shares": {"O": 0.4, "Si": 0.03, "Hf": 0.02, "C": 0.01, "Ag": 0.54}, "threshold_shift_V": 0.069, "largest_force_left_eV_per_angstrom": 0.837, "dopants": {"Ag": {"effective_coordination_number": 2.54, "oxygen_bond_angstrom": 2.221, "share_of_its_oxygens_on_Si": 0.5, "share_of_its_oxygens_on_Hf": 0.42}, "C": {"effective_coordination_number": 2.94, "oxygen_bond_angstrom": 1.284, "share_of_its_oxygens_on_Si": 0.0, "share_of_its_oxygens_on_Hf": 0.5}}, "Si_O_Si_bridges": 45, "oxygens_on_one_Si": 6, "O_O_bonds": 0}, "structure_from_the_learned_potentials": {"cell_angstrom": [10.5, 10.5, 29.0], "elements": "O O O O O Si Si Si Si O Si Si O O O O O O O O Si Si O O Si Si O O O O Si O O Si Si O O Si O O Si Si Si Si O Si O O O O O O Si Si O O O Si O O O O O Si O O O O O Si O O Hf O Hf Hf Hf Hf O O O O O O O O O O O Hf O O O O O O O O O O O O O O Hf Hf Hf O O O O O Hf Hf Hf O O O O O Hf Hf Hf Hf Hf Hf O Hf O Hf Hf O O O O O Hf Hf O O Hf O O O O C Ag O Ag O O Ag C O O Ag Ag O Ag", "tags": "011010011110010011100101011000111100001111111011100001110000000000111001221111211121211221222121121212211212212121211212122122221122111121222112111111111111111", "positions_angstrom": [[1.5, 6.109, 8.68], [0.122, 1.596, 11.631], [10.196, 9.443, 11.772], [9.453, 1.032, 5.353], [10.264, 5.653, 12.37], [4.208, 8.184, 6.358], [9.647, 2.476, 6.148], [9.156, 5.912, 11.249], [1.233, 9.016, 11.28], [3.983, 9.264, 10.624], [7.358, 4.212, 9.68], [3.072, 6.487, 8.546], [7.533, 4.379, 8.049], [1.618, 4.817, 17.928], [8.498, 3.562, 5.734], [2.8, 2.696, 7.672], [2.176, 1.657, 9.901], [2.496, 2.411, 12.479], [5.125, 7.254, 11.915], [9.347, 2.106, 7.711], [7.524, 4.675, 6.463], [7.542, 5.07, 16.326], [7.769, 8.031, 7.791], [2.021, 10.369, 11.707], [6.704, 9.218, 7.821], [0.352, 7.238, 9.0], [7.774, 6.584, 11.853], [3.265, 4.152, 5.588], [8.193, 6.123, 6.078], [9.105, 8.671, 5.551], [1.749, 1.443, 11.458], [6.461, 2.537, 12.93], [9.215, 0.399, 9.81], [6.848, 1.738, 11.557], [9.963, 10.041, 5.864], [0.976, 9.902, 5.345], [5.645, 8.907, 6.636], [2.952, 1.328, 8.536], [5.686, 0.676, 11.157], [7.164, 4.259, 17.762], [6.233, 6.061, 11.713], [3.762, 7.762, 11.173], [9.546, 0.41, 11.379], [6.023, 3.801, 13.919], [9.75, 6.868, 10.096], [2.338, 2.895, 6.115], [8.136, 0.843, 12.051], [3.637, 6.644, 10.028], [6.214, 5.234, 10.284], [3.351, 7.867, 7.711], [0.69, 3.065, 5.983], [9.98, 10.101, 7.486], [4.397, 5.188, 6.226], [5.047, 10.273, 9.972], [6.048, 9.212, 9.289], [5.887, 5.063, 12.928], [5.934, 4.643, 6.023], [2.359, 10.478, 5.96], [3.961, 5.355, 7.794], [3.424, 9.337, 5.538], [2.252, 0.192, 7.592], [2.692, 1.472, 5.365], [4.458, 0.77, 8.8], [8.807, 7.499, 6.684], [10.143, 7.243, 7.548], [4.354, 6.725, 5.611], [1.066, 8.564, 9.691], [8.742, 4.552, 10.445], [7.029, 2.693, 10.24], [9.003, 0.622, 8.268], [7.481, 0.161, 7.838], [2.273, 7.877, 11.892], [3.899, 4.956, 23.226], [5.049, 3.205, 23.651], [7.974, 8.657, 19.507], [5.343, 3.122, 18.31], [0.44, 6.645, 17.93], [0.312, 10.001, 18.279], [10.299, 3.215, 23.655], [9.781, 5.272, 18.906], [3.971, 3.204, 19.795], [9.218, 3.052, 19.818], [2.607, 3.213, 23.602], [7.167, 4.127, 15.039], [5.37, 4.957, 21.837], [1.224, 1.459, 18.156], [9.12, 5.372, 16.387], [5.368, 8.458, 21.835], [10.296, 10.214, 23.65], [5.277, 10.289, 17.817], [7.854, 10.212, 23.601], [7.896, 8.462, 21.643], [5.37, 1.46, 21.832], [9.234, 10.375, 19.479], [2.604, 10.21, 23.598], [3.978, 10.225, 19.492], [9.238, 2.062, 17.55], [2.648, 1.465, 21.643], [1.494, 10.156, 19.991], [2.646, 8.464, 21.638], [1.408, 8.822, 15.134], [5.046, 10.209, 23.648], [5.044, 6.707, 23.65], [6.642, 3.183, 19.985], [5.517, 6.896, 18.082], [1.234, 10.215, 22.125], [2.806, 1.444, 19.481], [7.897, 4.961, 21.646], [10.295, 6.711, 23.651], [4.212, 8.356, 17.755], [7.852, 6.715, 23.601], [4.128, 6.752, 19.754], [6.488, 3.209, 22.126], [7.968, 1.45, 19.486], [1.238, 3.215, 22.127], [9.601, 8.104, 18.442], [7.025, 6.659, 19.717], [7.899, 1.464, 21.644], [6.764, 10.275, 20.05], [7.856, 3.212, 23.602], [2.982, 5.026, 19.5], [3.897, 8.458, 23.224], [9.147, 8.462, 23.229], [8.031, 4.766, 19.579], [6.484, 6.709, 22.126], [9.15, 4.961, 23.23], [2.603, 6.714, 23.594], [3.902, 1.458, 23.226], [1.538, 6.685, 19.85], [0.243, 3.328, 18.476], [6.485, 10.21, 22.125], [0.119, 8.464, 21.839], [1.481, 3.245, 20.02], [6.612, 1.41, 17.989], [2.654, 7.029, 14.765], [8.774, 1.682, 15.39], [9.151, 1.464, 23.23], [2.946, 8.428, 19.486], [0.12, 1.468, 21.839], [2.648, 4.959, 21.641], [1.233, 6.713, 22.122], [1.583, 8.462, 17.969], [4.066, 1.63, 17.831], [0.118, 4.963, 21.837], [6.696, 8.708, 18.014], [1.626, 7.579, 15.26], [3.343, 5.073, 14.805], [0.766, 6.852, 15.938], [3.698, 1.485, 14.179], [4.53, 4.982, 18.007], [9.758, 0.107, 16.617], [9.751, 5.493, 14.375], [9.245, 1.28, 16.45], [5.13, 10.408, 15.866], [4.668, 3.442, 14.697], [6.778, 0.85, 14.868], [3.35, 9.579, 15.302], [6.531, 6.331, 16.455], [1.3, 4.183, 12.606]]}, "structure_after_r2SCAN": {"cell_angstrom": [10.5, 10.5, 29.0], "elements": "O O O O O Si Si Si Si O Si Si O O O O O O O O Si Si O O Si Si O O O O Si O O Si Si O O Si O O Si Si Si Si O Si O O O O O O Si Si O O O Si O O O O O Si O O O O O Si O O Hf O Hf Hf Hf Hf O O O O O O O O O O O Hf O O O O O O O O O O O O O O Hf Hf Hf O O O O O Hf Hf Hf O O O O O Hf Hf Hf Hf Hf Hf O Hf O Hf Hf O O O O O Hf Hf O O Hf O O O O C Ag O Ag O O Ag C O O Ag Ag O Ag", "tags": "011010011110010011100101011000111100001111111011100001110000000000111001221111211121211221222121121212211212212121211212122122221122111121222112111111111111111", "positions_angstrom": [[1.5, 6.109, 8.68], [0.152, 1.562, 11.685], [10.2, 9.415, 11.773], [9.453, 1.032, 5.353], [10.433, 5.629, 12.082], [4.208, 8.184, 6.358], [9.647, 2.476, 6.148], [9.157, 5.845, 11.156], [1.239, 8.973, 11.298], [3.991, 9.222, 10.622], [7.349, 4.145, 9.656], [3.072, 6.487, 8.546], [7.533, 4.379, 8.049], [1.499, 4.719, 17.307], [8.498, 3.562, 5.734], [2.8, 2.696, 7.672], [2.177, 1.63, 9.911], [2.572, 2.371, 12.468], [5.155, 7.195, 11.9], [9.347, 2.106, 7.711], [7.524, 4.675, 6.463], [7.576, 5.304, 15.852], [7.769, 8.031, 7.791], [2.036, 10.328, 11.713], [6.704, 9.218, 7.821], [0.325, 7.217, 9.002], [7.778, 6.394, 11.905], [3.265, 4.152, 5.588], [8.193, 6.123, 6.078], [9.105, 8.671, 5.551], [1.773, 1.405, 11.472], [6.45, 2.504, 12.834], [9.286, 0.419, 9.8], [6.846, 1.683, 11.486], [9.963, 10.041, 5.864], [0.976, 9.902, 5.345], [5.645, 8.907, 6.636], [2.952, 1.328, 8.536], [5.66, 0.639, 11.149], [7.115, 4.35, 17.146], [6.204, 5.948, 11.738], [3.786, 7.716, 11.169], [9.578, 0.385, 11.374], [6.222, 3.74, 13.874], [9.612, 6.864, 9.996], [2.338, 2.895, 6.115], [8.118, 0.77, 11.981], [3.662, 6.61, 10.019], [6.202, 5.129, 10.307], [3.351, 7.867, 7.711], [0.69, 3.065, 5.983], [9.98, 10.101, 7.486], [4.397, 5.188, 6.226], [5.028, 10.246, 9.956], [6.044, 9.199, 9.283], [5.717, 4.95, 12.926], [5.934, 4.643, 6.023], [2.359, 10.478, 5.96], [3.961, 5.355, 7.794], [3.424, 9.337, 5.538], [2.252, 0.192, 7.592], [2.692, 1.472, 5.365], [4.458, 0.77, 8.8], [8.807, 7.499, 6.684], [10.143, 7.243, 7.548], [4.354, 6.725, 5.611], [1.043, 8.519, 9.717], [8.746, 4.468, 10.396], [7.042, 2.606, 10.156], [9.003, 0.622, 8.268], [7.481, 0.161, 7.838], [2.296, 7.832, 11.871], [3.769, 4.896, 22.588], [4.919, 3.145, 23.013], [7.85, 8.62, 18.876], [5.24, 3.095, 17.368], [0.253, 6.577, 17.311], [0.187, 9.952, 17.659], [10.169, 3.154, 23.017], [9.734, 5.166, 18.412], [3.882, 3.154, 18.968], [9.084, 2.942, 19.158], [2.477, 3.152, 22.964], [7.592, 4.296, 14.559], [5.24, 4.896, 21.199], [1.139, 1.396, 17.552], [9.065, 5.842, 16.089], [5.238, 8.398, 21.196], [10.166, 10.154, 23.012], [5.158, 10.228, 17.167], [7.724, 10.152, 22.962], [7.766, 8.402, 21.005], [5.24, 1.399, 21.194], [9.056, 10.38, 18.777], [2.474, 10.149, 22.959], [3.848, 10.185, 18.852], [9.256, 2.209, 16.686], [2.518, 1.404, 21.004], [1.353, 10.08, 19.366], [2.516, 8.403, 21.0], [1.456, 8.54, 14.432], [4.916, 10.148, 23.009], [4.914, 6.646, 23.012], [6.507, 3.156, 19.293], [5.381, 6.876, 17.483], [1.104, 10.154, 21.486], [2.737, 1.413, 18.818], [7.767, 4.9, 21.007], [10.165, 6.651, 23.013], [4.093, 8.332, 17.144], [7.722, 6.655, 22.962], [3.994, 6.707, 19.131], [6.358, 3.148, 21.487], [7.756, 1.412, 18.875], [1.108, 3.155, 21.488], [9.507, 8.085, 17.911], [6.896, 6.62, 19.106], [7.769, 1.404, 21.006], [6.6, 10.229, 19.414], [7.726, 3.152, 22.964], [2.869, 4.96, 18.842], [3.767, 8.397, 22.585], [9.017, 8.401, 22.59], [7.935, 4.704, 18.975], [6.354, 6.648, 21.488], [9.02, 4.901, 22.591], [2.473, 6.653, 22.955], [3.772, 1.398, 22.588], [1.405, 6.633, 19.219], [0.143, 3.249, 17.876], [6.355, 10.15, 21.487], [-0.012, 8.403, 21.2], [1.402, 3.174, 19.414], [6.525, 1.375, 17.292], [2.988, 6.899, 14.481], [8.759, 1.569, 14.616], [9.021, 1.403, 22.591], [2.792, 8.379, 18.838], [-0.01, 1.407, 21.2], [2.518, 4.898, 21.002], [1.103, 6.652, 21.484], [1.44, 8.408, 17.318], [3.95, 1.53, 17.096], [-0.012, 4.902, 21.198], [6.598, 8.672, 17.376], [1.817, 7.371, 14.743], [3.473, 4.844, 14.839], [0.96, 6.611, 15.389], [3.809, 1.591, 14.134], [4.387, 5.006, 17.318], [9.716, 0.12, 16.006], [9.9, 5.419, 14.086], [9.24, 1.298, 15.718], [5.093, 10.326, 15.211], [5.22, 3.346, 15.103], [7.001, 0.222, 14.306], [3.39, 9.44, 14.384], [6.391, 6.384, 15.812], [1.468, 4.201, 12.458]]}, "run_times": ["melt and quench of 2 cells with the learned potential PET-MAD, 64 runs (159 atoms): 2,135 to 7,452 s each on 4 vCPUs (AMD EPYC, Intel Xeon).", "r²SCAN relaxation, 126 runs (159 atoms): 114 to 886 s each on 16 vCPUs (AMD EPYC, Intel Xeon).", "HSE06 single point, 4 runs (159 atoms): 567 to 666 s each on 16 vCPUs (AMD EPYC, Intel Xeon)."]}